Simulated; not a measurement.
{"formula": "Hf3Ti3CoAs2", "space_group": "P-62m", "property": "plasma frequency and Fermi velocity", "method": {"name": "r²SCAN", "program": "The DFT code and BoltzTraP2 26.3.1", "known_error": "In our tests on 28 metals, its plasma frequencies missed the measured ones by 13% in the median and were mostly too high, most of all in the magnets Fe and FeSn, at 1.7 and 2.6 times the measured."}, "notes": ["BoltzTraP2 interpolated the bands from 120 irreducible k-points. The sums over the Fermi surface are at 300 K, without spin–orbit coupling. The plasma frequency is Drude's, unscreened. All electrons are taken to have one mean free path λ, which isn't calculated. Correlations that make electrons heavier are left out.", "The remaining notes are on the crystal's structure and ground state.", "r²SCAN puts the magnetic metals Cr, Fe and Co too low in energy beside many of their compounds, so one that has been made can seem unstable, most of all where that element is among its competing phases."], "structure": {"cell": {"a": 7.123, "c": 3.471}, "sites": [["Hf", "3f", 0.4067, 0, 0], ["Ti", "3g", 0.7589, 0, 0.5], ["Co", "1a", 0, 0, 0], ["As", "2d", "1/3", "2/3", 0.5]], "relaxed_in": "r²SCAN", "starting_structure": "a calculated one from the Open Quantum Materials Database"}, "values": {"plasma_frequency_eV": 3.18, "rms_fermi_velocity_1e5_m_per_s": 2.95, "resistivity_times_mean_free_path_1e-16_ohm_m2": 14.8, "lowest_plasma_frequency_eV": 1.96, "highest_plasma_frequency_eV": 4.76, "resistivity_times_mean_free_path_along_best_axis_1e-16_ohm_m2": 6.54, "resistivity_times_mean_free_path_along_worst_axis_1e-16_ohm_m2": 39.7}, "ground_state": {"method": "r²SCAN", "program": "dft", "energy_above_hull_meV_per_atom": 13, "magnetic_order": "none"}, "notes_on_the_results": {"notes": ["The plasma frequency is 1.96 eV in the ab plane and 4.76 along c, with a root mean square of 3.18. On their own k-mesh, these sums have 0.75 states per eV and atom at the Fermi level.", "The resistivity times λ is 39.7 × 10⁻¹⁶ Ω m² in the ab plane and 6.54 along c, with a harmonic mean of 14.8."]}, "run_times": {"this_property": ["r²SCAN single point with band energies, 2 runs (9 atoms, 396 k-points): 25 s (bands at 56 k-points) and 43 s (bands at 120 k-points) on 4 vCPUs (AMD EPYC).", "r²SCAN single point with band energies (9 atoms, 396 k-points, bands at 320 k-points): 26 s on 16 vCPUs (AMD EPYC).", "BoltzTraP2, band interpolation and Boltzmann transport, 2 runs (9 atoms, 7 bands): 8 s (56 irreducible k-points) and 8 s (120 irreducible k-points) on 4 vCPUs (Intel Xeon).", "Together these used 13 vCPU-minutes."]}}